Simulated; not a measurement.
{"formula": "CaLaCuTeS2", "space_group": "Cmcm", "property": "refractive index and optical absorption", "method": {"name": "r²SCAN+rVV10 by independent particles, moved to HSE06's gap, without excitons, local fields, phonons or spin–orbit coupling", "program": "dft", "known_error": "In our tests on 54 crystals with direct gaps over 1.2 eV, it missed the refractive index measured below the gap by 3% on average, while Abbe numbers were about a quarter too high, and absorption near the edge was often only half the measured."}, "notes": ["If p, d or f levels of Te form a band edge, spin–orbit coupling mixes them, which can brighten a weak or forbidden transition, though not one that parity forbids, and can shrink the spread between polarisations. r²SCAN+rVV10 misplaces the f levels of La, so the transitions from or to them are unreliable.", "The onsets share the error of HSE06's gap. In our tests on 80 compounds of Cu or Ag, HSE06 missed the measured gap by 0.35 eV on average, and was usually too narrow.", "Coordinates of k are in the reciprocal axes of the conventional cell.", "The remaining notes are on the crystal's structure and ground state.", "r²SCAN+rVV10 puts Cu's and Ag's filled d levels too high, so such a compound's gap is typically 0.6 to 1.1 eV too narrow, and can close."], "caution": "Some of these results are doubtful; see the notes after them.", "values": {"refractive_index_at_long_wavelengths": 2.56, "electronic_permittivity": 6.56, "refractive_index_at_589_nm": 2.81, "refractive_index_at_589_nm_by_polarisation": {"along a": 2.81, "along b": 2.78, "along c": 2.85}, "birefringence_at_long_wavelengths": 0.078, "birefringence_at_589_nm": 0.064, "abbe_number": null, "onset_of_direct_absorption_at_1_per_μm_eV": 2.44, "onset_above_band_gap_eV": 0.98, "onset_of_direct_absorption_at_10_per_μm_eV": 3.15, "direct_absorption_at_589_nm_per_μm": 0.35, "efficiency_of_an_ideal_solar_cell_0.5_μm_thick_by_direct_absorption_percent": 11.7}, "structure": {"cell": {"a": 4.044, "b": 13.426, "c": 11.54}, "sites": [["Ca", "4c", 0, 0.2093, 0.25], ["La", "4a", 0, 0, 0], ["Cu", "4c", 0, 0.519, 0.25], ["Te", "4c", 0, 0.8939, 0.25], ["S", "8f", 0, 0.3719, 0.5949]], "relaxed_in": "r²SCAN+rVV10", "starting_structure": "a calculated one from the Open Quantum Materials Database"}, "ground_state": {"method": "r²SCAN+rVV10", "program": "dft", "energy_above_hull_meV_per_atom": 125, "magnetic_order": "none"}, "notes_on_the_results": {"notes": ["Every transition is moved up by 0.43 eV, which makes the least direct gap 1.46 eV, as in HSE06. That is also its band gap.", "The transition across r²SCAN+rVV10's least direct gap, at the zone-boundary point k = (0, 1, 0), is weak: its Kane energy 2|p|²/m is 0.06 eV, as a mean over polarisations (0.17 along a, 0.00 along b and 0.00 along c). The first transition at that point whose mean Kane energy is 1 eV or more lies 1.65 eV higher.", "Direct absorption that is under 1 per μm, but can still matter in a thick piece, begins at the least direct gap of 1.46 eV.", "Some polarisation reaches 1 per μm at 2.33 eV, and at 2.80 eV all of them do, a spread of 0.47 eV. By axis, it is first reached at 2.80 eV along a, 2.33 eV along b and 2.54 eV along c.", "Up to 8 eV, the mean ε₂, smoothed by 0.1 eV, has peaks of 10 at 3.9 eV, 8.1 at 6.1 eV and 7.2 at 7.0 eV.", "Light of 589 nm lies above the direct gap, so the index there is the real part of a complex one, which we haven't tested and which can change fast with the wavelength. The mean index rises by 0.2677 from 656 to 486 nm, for an Abbe number of 6.8, which doesn't count, since the crystal absorbs at or near those wavelengths.", "Sunlight (AM1.5G) offers 30.5 mA/cm² above the band gap of 1.46 eV, of which a film 500 nm thick on a mirror, with no reflection at its front, absorbs 11.2. With only the radiative loss of a perfect absorber with that gap, a film's efficiency would be 11.7%.", "Spin–orbit coupling, which is left out, narrows the least direct gap by 0.06 eV, and may move the onsets by as much."]}, "run_times": {"this_property": ["HSE06 single point with band energies (12 atoms, 81 k-points, bands at 3 k-points): 35 s on 16 vCPUs (AMD EPYC).", "r²SCAN+rVV10 single point with independent-particle optics (12 atoms, 81 k-points, 159 bands, k·p interpolation between the k-points): 74 s on 4 vCPUs (AMD EPYC).", "r²SCAN+rVV10 single point with independent-particle optics (12 atoms, 81 k-points, 1 k-point for the optics, 53 empty bands): 32 s on 4 vCPUs (AMD EPYC).", "Together these used 16 vCPU-minutes."]}}